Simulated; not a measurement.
{"series": "Responses to fields and strains: AlN with n In on cation sites and n Gd on cation sites, in a cell of 48 formula units, stress-free", "what_changes": "the number n", "about": "These values are gathered from the members' own records, and the series may have further members that aren't given here. A pair of members is compared in the methods that have both. The methods disagree on it if two put it in opposite orders, each by more than any stated margin, and it's otherwise too close to tell if one is within that margin. Signs are counted likewise. A percentage is null where the mean size is within the margin. Agreement between methods doesn't show that they're right.", "quantities": [{"quantity": "the wurtzite phase's static permittivity along c", "methods_and_checks": ["DFT, for one domain at 0 K, from structures that the learned potential PET-MAD proposed. Each functional has its own relaxations. Against measurements, the static permittivity of stress-free cells in r²SCAN+rVV10 had errors of −35 to +15% (9 values) in AlN and its alloys."], "members": [{"member": "n = 0 (Al48N48)", "r²SCAN+rVV10": 9.15, "r²SCAN": 9.17, "PBEsol": 9.79, "LDA": 9.53, "HSE06": 9.15}, {"member": "n = 2 (Al44In2Gd2N48)", "r²SCAN+rVV10": 9.83, "r²SCAN": 9.86, "PBEsol": 10.5, "LDA": 10.22, "HSE06": 9.8}, {"member": "n = 4 (Al40In4Gd4N48)", "r²SCAN+rVV10": 10.5, "r²SCAN": 10.54, "PBEsol": 11.19, "LDA": 10.9, "HSE06": 10.42}, {"member": "n = 6 (Al36In6Gd6N48)", "r²SCAN+rVV10": 11.46, "r²SCAN": 11.51, "PBEsol": 12.15, "LDA": 11.84, "HSE06": 11.33}, {"member": "n = 8 (Al32In8Gd8N48)", "r²SCAN+rVV10": 11.81, "r²SCAN": 11.88, "PBEsol": 12.55, "LDA": 12.21, "HSE06": 11.65}], "agreement": {"margin": 0.05, "all methods": {"on_each_member's_sign": {"agree": 5, "disagree": 0}, "on_each_pair's_order": {"agree": 10, "disagree": 0}}, "r²SCAN against r²SCAN+rVV10": {"on_each_member's_sign": {"agree": 5, "disagree": 0}, "on_each_pair's_order": {"agree": 10, "disagree": 0}, "mean_difference": 0.042, "mean_absolute_difference_as_percent_of_the_mean_size": 0.4, "mean_absolute_difference_in_changes_between_members_as_percent_of_their_mean_size": 1.7}, "PBEsol against r²SCAN+rVV10": {"on_each_member's_sign": {"agree": 5, "disagree": 0}, "on_each_pair's_order": {"agree": 10, "disagree": 0}, "mean_difference": 0.686, "mean_absolute_difference_as_percent_of_the_mean_size": 6.5, "mean_absolute_difference_in_changes_between_members_as_percent_of_their_mean_size": 3.2}, "LDA against r²SCAN+rVV10": {"on_each_member's_sign": {"agree": 5, "disagree": 0}, "on_each_pair's_order": {"agree": 10, "disagree": 0}, "mean_difference": 0.39, "mean_absolute_difference_as_percent_of_the_mean_size": 3.7, "mean_absolute_difference_in_changes_between_members_as_percent_of_their_mean_size": 0.9}, "HSE06 against r²SCAN+rVV10": {"on_each_member's_sign": {"agree": 5, "disagree": 0}, "on_each_pair's_order": {"agree": 10, "disagree": 0}, "mean_difference": -0.08, "mean_absolute_difference_as_percent_of_the_mean_size": 0.8, "mean_absolute_difference_in_changes_between_members_as_percent_of_their_mean_size": 6.0}}}, {"quantity": "the wurtzite phase's e33, in C/m²", "methods_and_checks": ["DFT, for one domain at 0 K, from structures that the learned potential PET-MAD proposed. Each functional has its own relaxations. Against measurements, the constants e of stress-free cells in r²SCAN+rVV10 had errors of −13 to +24% (14 values) in AlN and its alloys."], "members": [{"member": "n = 0 (Al48N48)", "r²SCAN+rVV10": 1.51, "r²SCAN": 1.46, "PBEsol": 1.59, "LDA": 1.64, "HSE06": 1.53}, {"member": "n = 2 (Al44In2Gd2N48)", "r²SCAN+rVV10": 1.52, "r²SCAN": 1.47, "PBEsol": 1.59, "LDA": 1.65, "HSE06": 1.53}, {"member": "n = 4 (Al40In4Gd4N48)", "r²SCAN+rVV10": 1.48, "r²SCAN": 1.43, "PBEsol": 1.54, "LDA": 1.6, "HSE06": 1.49}, {"member": "n = 6 (Al36In6Gd6N48)", "r²SCAN+rVV10": 1.59, "r²SCAN": 1.53, "PBEsol": 1.63, "LDA": 1.69, "HSE06": 1.58}, {"member": "n = 8 (Al32In8Gd8N48)", "r²SCAN+rVV10": 1.52, "r²SCAN": 1.46, "PBEsol": 1.56, "LDA": 1.62, "HSE06": 1.51}], "agreement": {"margin": 0.015, "all methods": {"on_each_member's_sign": {"agree": 5, "disagree": 0}, "on_each_pair's_order": {"agree": 7, "disagree": 0, "too_close_to_tell": 3}}, "r²SCAN against r²SCAN+rVV10": {"on_each_member's_sign": {"agree": 5, "disagree": 0}, "on_each_pair's_order": {"agree": 7, "disagree": 0, "too_close_to_tell": 3}, "mean_difference": -0.054, "mean_absolute_difference_as_percent_of_the_mean_size": 3.5, "mean_absolute_difference_in_changes_between_members_as_percent_of_their_mean_size": 13.0}, "PBEsol against r²SCAN+rVV10": {"on_each_member's_sign": {"agree": 5, "disagree": 0}, "on_each_pair's_order": {"agree": 7, "disagree": 0, "too_close_to_tell": 3}, "mean_difference": 0.058, "mean_absolute_difference_as_percent_of_the_mean_size": 3.8, "mean_absolute_difference_in_changes_between_members_as_percent_of_their_mean_size": 47.8}, "LDA against r²SCAN+rVV10": {"on_each_member's_sign": {"agree": 5, "disagree": 0}, "on_each_pair's_order": {"agree": 7, "disagree": 0, "too_close_to_tell": 3}, "mean_difference": 0.116, "mean_absolute_difference_as_percent_of_the_mean_size": 7.6, "mean_absolute_difference_in_changes_between_members_as_percent_of_their_mean_size": 39.1}, "HSE06 against r²SCAN+rVV10": {"on_each_member's_sign": {"agree": 5, "disagree": 0}, "on_each_pair's_order": {"agree": 7, "disagree": 0, "too_close_to_tell": 3}, "mean_difference": 0.004, "mean_absolute_difference_as_percent_of_the_mean_size": 0.8, "mean_absolute_difference_in_changes_between_members_as_percent_of_their_mean_size": 34.8}}}, {"quantity": "the wurtzite phase's d33 with its plane clamped, in pm/V", "methods_and_checks": ["DFT, for one domain at 0 K, from structures that the learned potential PET-MAD proposed. Each functional has its own relaxations. Against measurements, the constants d of stress-free cells in r²SCAN+rVV10 had errors of −22 to +28% (9 values) in AlN and its alloys."], "members": [{"member": "n = 0 (Al48N48)", "r²SCAN+rVV10": 3.92, "r²SCAN": 3.81, "PBEsol": 4.48, "LDA": 4.43, "HSE06": 4.02}, {"member": "n = 2 (Al44In2Gd2N48)", "r²SCAN+rVV10": 4.29, "r²SCAN": 4.17, "PBEsol": 4.87, "LDA": 4.83, "HSE06": 4.38}, {"member": "n = 4 (Al40In4Gd4N48)", "r²SCAN+rVV10": 4.5, "r²SCAN": 4.36, "PBEsol": 5.04, "LDA": 4.99, "HSE06": 4.55}, {"member": "n = 6 (Al36In6Gd6N48)", "r²SCAN+rVV10": 5.35, "r²SCAN": 5.19, "PBEsol": 5.88, "LDA": 5.82, "HSE06": 5.35}, {"member": "n = 8 (Al32In8Gd8N48)", "r²SCAN+rVV10": 5.38, "r²SCAN": 5.23, "PBEsol": 5.94, "LDA": 5.85, "HSE06": 5.4}], "agreement": {"margin": 0.05, "all methods": {"on_each_member's_sign": {"agree": 5, "disagree": 0}, "on_each_pair's_order": {"agree": 9, "disagree": 0, "too_close_to_tell": 1}}, "r²SCAN against r²SCAN+rVV10": {"on_each_member's_sign": {"agree": 5, "disagree": 0}, "on_each_pair's_order": {"agree": 9, "disagree": 0, "too_close_to_tell": 1}, "mean_difference": -0.136, "mean_absolute_difference_as_percent_of_the_mean_size": 2.9, "mean_absolute_difference_in_changes_between_members_as_percent_of_their_mean_size": 3.3}, "PBEsol against r²SCAN+rVV10": {"on_each_member's_sign": {"agree": 5, "disagree": 0}, "on_each_pair's_order": {"agree": 9, "disagree": 0, "too_close_to_tell": 1}, "mean_difference": 0.554, "mean_absolute_difference_as_percent_of_the_mean_size": 11.8, "mean_absolute_difference_in_changes_between_members_as_percent_of_their_mean_size": 3.0}, "LDA against r²SCAN+rVV10": {"on_each_member's_sign": {"agree": 5, "disagree": 0}, "on_each_pair's_order": {"agree": 9, "disagree": 0, "too_close_to_tell": 1}, "mean_difference": 0.496, "mean_absolute_difference_as_percent_of_the_mean_size": 10.6, "mean_absolute_difference_in_changes_between_members_as_percent_of_their_mean_size": 4.5}, "HSE06 against r²SCAN+rVV10": {"on_each_member's_sign": {"agree": 5, "disagree": 0}, "on_each_pair's_order": {"agree": 9, "disagree": 0, "too_close_to_tell": 1}, "mean_difference": 0.052, "mean_absolute_difference_as_percent_of_the_mean_size": 1.1, "mean_absolute_difference_in_changes_between_members_as_percent_of_their_mean_size": 6.8}}}, {"quantity": "the wurtzite phase's thickness coupling kt², in %", "methods_and_checks": ["DFT, for one domain at 0 K, from structures that the learned potential PET-MAD proposed. Each functional has its own relaxations. Against measurements, the coupling of stress-free cells in r²SCAN+rVV10 had errors of −4 to +94% (7 values) in AlN and its alloys."], "members": [{"member": "n = 0 (Al48N48)", "r²SCAN+rVV10": 6.8, "r²SCAN": 6.4, "PBEsol": 7.6, "LDA": 7.9, "HSE06": 7.1}, {"member": "n = 2 (Al44In2Gd2N48)", "r²SCAN+rVV10": 7.0, "r²SCAN": 6.5, "PBEsol": 7.7, "LDA": 8.1, "HSE06": 7.2}, {"member": "n = 4 (Al40In4Gd4N48)", "r²SCAN+rVV10": 6.7, "r²SCAN": 6.3, "PBEsol": 7.3, "LDA": 7.6, "HSE06": 6.8}, {"member": "n = 6 (Al36In6Gd6N48)", "r²SCAN+rVV10": 7.7, "r²SCAN": 7.2, "PBEsol": 8.2, "LDA": 8.6, "HSE06": 7.8}, {"member": "n = 8 (Al32In8Gd8N48)", "r²SCAN+rVV10": 7.2, "r²SCAN": 6.8, "PBEsol": 7.7, "LDA": 8.1, "HSE06": 7.3}], "agreement": {"margin": 0.15, "all methods": {"on_each_member's_sign": {"agree": 5, "disagree": 0}, "on_each_pair's_order": {"agree": 6, "disagree": 0, "too_close_to_tell": 4}}, "r²SCAN against r²SCAN+rVV10": {"on_each_member's_sign": {"agree": 5, "disagree": 0}, "on_each_pair's_order": {"agree": 8, "disagree": 0, "too_close_to_tell": 2}, "mean_difference": -0.44, "mean_absolute_difference_as_percent_of_the_mean_size": 6.2, "mean_absolute_difference_in_changes_between_members_as_percent_of_their_mean_size": 12.5}, "PBEsol against r²SCAN+rVV10": {"on_each_member's_sign": {"agree": 5, "disagree": 0}, "on_each_pair's_order": {"agree": 6, "disagree": 0, "too_close_to_tell": 4}, "mean_difference": 0.62, "mean_absolute_difference_as_percent_of_the_mean_size": 8.8, "mean_absolute_difference_in_changes_between_members_as_percent_of_their_mean_size": 33.3}, "LDA against r²SCAN+rVV10": {"on_each_member's_sign": {"agree": 5, "disagree": 0}, "on_each_pair's_order": {"agree": 8, "disagree": 0, "too_close_to_tell": 2}, "mean_difference": 0.98, "mean_absolute_difference_as_percent_of_the_mean_size": 13.8, "mean_absolute_difference_in_changes_between_members_as_percent_of_their_mean_size": 25.0}, "HSE06 against r²SCAN+rVV10": {"on_each_member's_sign": {"agree": 5, "disagree": 0}, "on_each_pair's_order": {"agree": 7, "disagree": 0, "too_close_to_tell": 3}, "mean_difference": 0.16, "mean_absolute_difference_as_percent_of_the_mean_size": 2.3, "mean_absolute_difference_in_changes_between_members_as_percent_of_their_mean_size": 20.8}}}, {"quantity": "the wurtzite phase's C33, in GPa", "methods_and_checks": ["DFT, for one domain at 0 K, from structures that the learned potential PET-MAD proposed. Each functional has its own relaxations. Against measurements, the stiffness of stress-free cells in r²SCAN+rVV10 had errors of −16 to +14% (19 values) in AlN and its alloys."], "members": [{"member": "n = 0 (Al48N48)", "r²SCAN+rVV10": 384.0, "r²SCAN": 384.0, "PBEsol": 354.0, "LDA": 371.0, "HSE06": 381.0}, {"member": "n = 2 (Al44In2Gd2N48)", "r²SCAN+rVV10": 353.0, "r²SCAN": 352.0, "PBEsol": 326.0, "LDA": 342.0, "HSE06": 350.0}, {"member": "n = 4 (Al40In4Gd4N48)", "r²SCAN+rVV10": 329.0, "r²SCAN": 328.0, "PBEsol": 305.0, "LDA": 320.0, "HSE06": 326.0}, {"member": "n = 6 (Al36In6Gd6N48)", "r²SCAN+rVV10": 296.0, "r²SCAN": 295.0, "PBEsol": 276.0, "LDA": 290.0, "HSE06": 295.0}, {"member": "n = 8 (Al32In8Gd8N48)", "r²SCAN+rVV10": 282.0, "r²SCAN": 280.0, "PBEsol": 263.0, "LDA": 277.0, "HSE06": 280.0}], "agreement": {"margin": 1.5, "all methods": {"on_each_member's_sign": {"agree": 5, "disagree": 0}, "on_each_pair's_order": {"agree": 10, "disagree": 0}}, "r²SCAN against r²SCAN+rVV10": {"on_each_member's_sign": {"agree": 5, "disagree": 0}, "on_each_pair's_order": {"agree": 10, "disagree": 0}, "mean_difference": -1.0, "mean_absolute_difference_as_percent_of_the_mean_size": 0.3, "mean_absolute_difference_in_changes_between_members_as_percent_of_their_mean_size": 1.5}, "PBEsol against r²SCAN+rVV10": {"on_each_member's_sign": {"agree": 5, "disagree": 0}, "on_each_pair's_order": {"agree": 10, "disagree": 0}, "mean_difference": -24.0, "mean_absolute_difference_as_percent_of_the_mean_size": 7.3, "mean_absolute_difference_in_changes_between_members_as_percent_of_their_mean_size": 11.1}, "LDA against r²SCAN+rVV10": {"on_each_member's_sign": {"agree": 5, "disagree": 0}, "on_each_pair's_order": {"agree": 10, "disagree": 0}, "mean_difference": -8.8, "mean_absolute_difference_as_percent_of_the_mean_size": 2.7, "mean_absolute_difference_in_changes_between_members_as_percent_of_their_mean_size": 8.0}, "HSE06 against r²SCAN+rVV10": {"on_each_member's_sign": {"agree": 5, "disagree": 0}, "on_each_pair's_order": {"agree": 10, "disagree": 0}, "mean_difference": -2.4, "mean_absolute_difference_as_percent_of_the_mean_size": 0.7, "mean_absolute_difference_in_changes_between_members_as_percent_of_their_mean_size": 1.9}}}]}